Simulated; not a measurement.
{"formula": "SrS3O9", "space_group": "P2_1", "property": "piezoelectric response", "method": {"name": "r²SCAN, from the Berry phases and stresses of strained cells, the Born charges and the vibrations at Γ, at 0 K", "program": "dft", "known_error": "In our tests of r²SCAN on three crystals like wurtzite, d₃₃ was 2 to 20% from the measured one, and a soft crystal's coefficients, or those whose electrons' and atoms' parts largely cancel, can be much further off."}, "notes": ["The coefficients are the independent ones of one domain, in Voigt's notation, with x along a and y in the plane of a and b. e is for a held strain, and d for a free crystal. Both change sign in the inverted crystal.", "The remaining notes are on the crystal's structure and ground state.", "The gap in r²SCAN is typically 20 to 30% too narrow, by our tests."], "caution": "Some of these results are doubtful; see the notes after them.", "values": {"largest_longitudinal_e_C_per_m2": null, "largest_longitudinal_d_pC_per_N": null, "largest_shear_d_pC_per_N": null, "size_of_hydrostatic_d_pC_per_N": null, "largest_longitudinal_g_mV_m_per_N": null, "largest_thickness_coupling_k2_percent": null, "largest_shear_thickness_coupling_k2_percent": null, "largest_clamped_film_e31f_C_per_m2": null, "largest_harvesting_figure_GPa": null, "e_C_per_m2": null, "d_pC_per_N": null}, "structure": {"cell": {"a": 7.148, "b": 7.63, "c": 8.639, "beta": 125.76}, "sites": [["Sr", "2a", 0.072, 0, 0.3409], ["S", "2a", 0.055, 1.0012, 0.7429], ["S", "2a", 0.3063, 0.3975, 0.2221], ["S", "2a", 0.4626, 0.8457, 0.178], ["O", "2a", 0.0729, 0.8232, 0.6951], ["O", "2a", 0.2013, 0.5246, 0.3095], ["O", "2a", 0.1754, 0.4395, 1.0213], ["O", "2a", 0.0475, 0.1339, 0.6187], ["O", "2a", 0.2781, 0.2213, 0.2657], ["O", "2a", 0.2167, 1.0451, 0.9436], ["O", "2a", 0.3544, 0.854, 0.2761], ["O", "2a", 0.335, 0.4553, 0.7405], ["O", "2a", 0.5417, 0.46, 0.332]], "relaxed_in": "r²SCAN", "starting_structure": "a calculated one from the Alexandria database"}, "ground_state": {"method": "r²SCAN", "program": "dft", "energy_above_hull_meV_per_atom": 21, "magnetic_order": "none"}, "notes_on_the_results": {"notes": ["The numbers that follow are only as calculated, and are too unsure to count as results. A small error in the forces would change the coefficients e by more than a quarter, mostly through the vibration at 21 cm⁻¹. That vibration's kinetic energy is 67% O and 25% S.", "Piezoelectric stress coefficients, with x along a and y in the plane of a and b: e₁₄ = −0.04, e₁₆ = 0.41, e₂₁ = −0.04, e₂₂ = 0.71, e₂₃ = 0.16, e₂₅ = −0.15, e₃₄ = 0.05 and e₃₆ = −0.39 C/m². Strain coefficients, for a free crystal, as calculated but too unsure to count: d₁₄ = 118, d₁₆ = 266, d₂₁ = −6.1, d₂₂ = 23.4, d₂₃ = −0.6, d₂₅ = −12.3, d₃₄ = −112 and d₃₆ = −253 pC/N.", "Elastic constants, with the atoms free and no field: C₁₁ = 67.0, C₁₂ = 18.4, C₁₃ = 19.4, C₂₂ = 36.2, C₂₃ = 15.9, C₃₃ = 60.9, C₄₄ = 12.9, C₅₅ = 13.1, C₆₆ = 4.1, C₁₅ = 4.4, C₂₅ = 1.5, C₃₅ = 4.6 and C₄₆ = −5.9 GPa.", "The longitudinal e is largest in size along (x, y, z) = (−0.32, 0.92, 0.21), at +0.71 C/m². Of that, −0.01 comes from the electrons with the atoms held, and +0.72 from the atoms' shifts.", "A plate's most nearly longitudinal thickness vibration has a coupling k² of up to 19.7%, with the plate's normal along b. Along it, the stiffness against stretching is 36 GPa. A shear thickness vibration's k² is too unsure to count as a result, since a small error in the forces would change it by more than a quarter.", "A clamped film's transverse coefficient e₃₁,f is too unsure to count as a result, since a small error in the forces would change it by more than a quarter.", "The strain coefficients d are too unsure to count one by one, since together they would change by more than a quarter with C₁₁, C₂₂, … C₆₆ each 1 GPa stiffer and the vibrations stiffer by their likely error. Most of that change comes from the elastic constants. So stiffened, the largest longitudinal d would be 21.4 pC/N, a plate's largest voltage coefficient g would be 305 mV m/N and the largest shear coefficient would be 41.1 pC/N. The hydrostatic coefficient, which is the polarisation that an equal pressure on all sides gives, is less sensitive, and is 16.8 pC/N in size. For a field along the polar axis, in whichever sense gives the larger result, the least of the three principal strain coefficients is −10.0 pC/N.", "Those oversensitive figures came out as follows: the shear k² 42.4%, e₃₁,f 0.76 C/m², e₃₁,f²/ε 7.2 GPa, the largest longitudinal d 110.5 pC/N, a plate's largest g 863.4 mV m/N and the largest shear coefficient 386.5 pC/N.", "The lowest vibration at Γ, at 21 cm⁻¹, is too near zero to tell whether the crystal would distort.", "The remaining notes are on the crystal's structure and ground state.", "The crystal's relaxation moved far from the starting structure."]}, "run_times": {"this_property": ["r²SCAN DFPT Γ-point phonons, permittivity and Born charges with their ground state (26 atoms, 30 k-points, further k-points of its own for the field's response): 2.3 min on 16 vCPUs (Intel Xeon).", "r²SCAN single point with Berry-phase polarisation, 9 runs (26 atoms, 4×4×4 k-mesh): 15 to 28 s each on 16 vCPUs (Intel Xeon), summing to 3.0 min.", "Together these used 85 vCPU-minutes."]}}